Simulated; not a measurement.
{"property": "formation energy and charge levels of a defect in a 2D semiconductor or insulator", "host": "monolayer MoS₂ (2H) under 2% biaxial tension", "formula": "MoS2", "defect": "Cr on a site of Mo", "symbol": "Cr_Mo", "series": ["Atoms on a site of Mo, in monolayer MoS₂ under 2% biaxial tension, with what is put in changing", "Cr_Mo in monolayer MoS₂, with the biaxial strain changing"], "method": "Plane-wave PAW DFT in our DFT code, on a free-standing monolayer that repeats only in its plane, with no symmetry and no vibrations. r²SCAN+rVV10 made 69 rough relaxations in a cell of 48 sites at one k-point, from different sites, remade bonds, random moves and net spins, and from the lowest neutral shapes among 120 relaxations in a learned potential. The search had no starts from the learned potential PET-MAD. In 3,051 other cases its starts gave a neutral form over 0.1 eV (4% of a typical gap) below the other first starts' in 1.0%, and such a form of another defect in 2.4%. That test covered only neutral states. r²SCAN+rVV10 relaxed the lowest few at each charge in the main cell of 108 sites at Γ, and HSE06, which has no dispersion here, relaxed the lowest few of those, and each charge's shape at the next. r²SCAN+rVV10 also tried HSE06's lowest. rev-vdW-DF2 relaxed only r²SCAN+rVV10's lowest, or failing that HSE06's. Each of these three functionals has its own lattice, which is strained and held. Forces were brought under 0.025 eV/Å. The charges from −2 to +2 were tried. The screened hybrid is a single point on HSE06's structure. It is r²SCAN with a share of exact exchange that follows the sheet's calculated screening, from 6% at short range to 100% at long range. Spin–orbit coupling is only in the values that name it, which are single points with any moment along the normal. Each listed charge's lowest state in the main cell was tested by our DFT code's search for lower electronic states. A charged cell is corrected to a lone defect by our own form of the dielectric-slab correction (after Komsa and others, Phys. Rev. X 4, 031044), with r²SCAN+rVV10's static polarisabilities and the far atoms' potentials.", "lab_check_and_known_error": "This kind missed its lab check for levels, sites and ionisation energies, and passed it for the type of doping. The levels were measured by tunnelling in Mo and W dichalcogenides on substrates, while these sheets are free, and are themselves uncertain by 0.1 to 0.35 eV. With spin–orbit shifts added, HSE06's one-electron levels missed 21 measured depths by 0.30 eV on average (14% of the gap, against a mark of 10%), mostly by being shallower, and ordered 87% of clearly different pairs rightly. Its charge transition levels missed 12 by 0.29 eV (15%), the screened hybrid's by 0.27 (14%), and both ordered only 55% rightly. HSE06 had the measured type of doping in 24 of 26 cases, and the site, shape or spin in 10 of 14, some of them measured on thicker crystals, and two hosts' ionisation energies missed by 3% on average. Before doubtful measurements were set aside those were 25 of 29, 10 of 15 and, for three hosts, 6%. No formation energy was checked against a measurement. In r²SCAN+rVV10, and mostly in Mo and W dichalcogenides, a cell about twice as large moved formation energies and levels by 0.02 eV on average (under 1% of the mean energy or gap), though a shallow carrier's can move by 0.2. In that functional VASP repeated 49 formation energies to 0.02 eV on average (0.7% of their mean size), and 99 levels to under 0.01 eV (0.3% of the gap). In 59 cases from across this kind, a search with three times the starts found an HSE06 state that was over 0.1 eV lower (4% of a typical gap) at 10 of 195 charges, by up to 0.85 eV, though at none in a Mo or W dichalcogenide.", "definitions": "A defect counts as named while its guests stay near their sites and no other atom leaves its own by most of a bond. Other defects of the same atoms, such as swaps, weren't searched in full. Charge transition levels are thermodynamic, between the lowest shapes and spins found at each charge, and include the weakly screened energy of charging a sheet in vacuum. Of the band gaps, only the screened hybrid's and G₀W₀'s have that energy too, so a level just beyond another method's edge (a negative depth) can be inside a free sheet's gap. The screened hybrid's depths can be a few tenths of an eV too large, as its gap is mostly wider than G₀W₀'s and lacks spin–orbit coupling. A substrate or a dielectric would narrow the gap, and make donors and acceptors shallower. A carrier spreads over the cell if its mean weight on the outer half of the atoms is over 60% of that on all. A charge that is only such a carrier isn't counted, and a method that doesn't hold a charge has no value for its levels. A defect that is positive at mid-gap acts as a donor, and one that is negative as an acceptor, while a neutral one may still be a deep trap. There two charges are given where a level lies within 0.1 eV, and a neutral defect's spread carrier counts as given up. The screening length is 2π times the in-plane polarisability. One-electron levels are Kohn–Sham eigenvalues above that method's valence band, aligned by the far atoms with no charge correction. They're among the ten bands on either side of the last filled one, less those that spread over the cell. Without spin or spin–orbit coupling each holds two electrons. HSE06's solid reservoirs have r²SCAN+rVV10's cells, which are scaled to its own minimum unless they hold layers, chains or molecules. In a limit that is rich in one of the host's elements, the monolayer sets the other's, and no further compound is considered. A method in which the monolayer is unstable against its elements has no such limits. Heights count from the bent sheet, and nearest atoms are in Å from the defect's middle, with z along the normal. Moments are Hirshfeld's. A small v is a vacancy.", "notes": ["The functionals differ over magnetic metals, and HSE06 suits them least, so formation energies from metallic Cr are less sure, though the levels don't rest on that. In HSE06, r²SCAN+rVV10 and rev-vdW-DF2 that metal has 3.2, 2.4 and 0.7 μB, and a cohesion of 2.8, 3.7 and 4.3 eV an atom.", "Cr_Mo(+1) has opposed moments in HSE06, which favours them, so it may be a broken-symmetry stand-in for the true spin state.", "Cr_Mo(0) has opposed moments in HSE06, which favours them, so it may be a broken-symmetry stand-in for the true spin state. Its largest moment is 2.1 μB there, and 1.3 in r²SCAN+rVV10.", "Cr_Mo(0) ended with other moments in rev-vdW-DF2 than it started with.", "Cr_Mo(-1) has opposed moments in HSE06, which favours them, so it may be a broken-symmetry stand-in for the true spin state. Its largest moment is 2.2 μB there, and 1.6 in r²SCAN+rVV10.", "Cr_Mo(-1) ended with other moments in rev-vdW-DF2 than it started with.", "At the charge +2, HSE06 didn't hold a further hole at the defect.", "In HSE06 the level to the charge -2 lies well inside the conduction band, and isn't listed.", "In the screened hybrid the charge +1 is stable over less than 0.15 eV, which is within the method's error."], "host_values": {"lattice_constants_Å": {"HSE06": [3.213], "r²SCAN+rVV10": [3.236], "rev-vdW-DF2": [3.233]}, "bonds_in_HSE06_Å": {"Mo–S": [2.4]}, "band_gap_eV": {"HSE06": 1.75, "screened hybrid": 2.24, "r²SCAN+rVV10": 1.29, "rev-vdW-DF2": 1.31, "r²SCAN+rVV10 with spin–orbit coupling": 1.29}, "valence_band_from_the_vacuum_eV": {"HSE06": -6.28, "screened hybrid": -6.51, "r²SCAN+rVV10": -6.02, "rev-vdW-DF2": -6.06, "r²SCAN+rVV10 with spin–orbit coupling": -6.01}, "static_screening_length_in_r²SCAN+rVV10_Å": 43.9, "formation_energy_eV_per_formula_unit": {"HSE06": -2.88, "r²SCAN+rVV10": -2.74, "rev-vdW-DF2": -2.64}}, "formation_energy_when_neutral_eV": {"from bcc Cr and bcc Mo": {"HSE06": 1.82, "r²SCAN+rVV10": 1.22, "rev-vdW-DF2": 0.9}, "on the two limits": "They are lower bounds, since a guest's own compounds with the host's elements may form first, which can raise them by several eV.", "Mo-rich, with Cr from bcc Cr": {"HSE06": 1.82, "r²SCAN+rVV10": 1.22, "rev-vdW-DF2": 0.9}, "S-rich, with Cr from bcc Cr": {"HSE06": -1.07, "r²SCAN+rVV10": -1.52, "rev-vdW-DF2": -1.74}}, "charge_with_the_Fermi_level_at_mid_gap": {"HSE06": "0", "screened hybrid": "0", "r²SCAN+rVV10": "0", "rev-vdW-DF2": "0"}, "charges_stable_within_the_gap": {"HSE06": [0, -1], "screened hybrid": [1, 0, -1]}, "charge_transition_levels": [{"transition": "(+1/0)", "from_the_vacuum_eV": {"HSE06": -6.49, "screened hybrid": -6.45}, "above_the_valence_band_eV": {"HSE06": -0.21, "screened hybrid": 0.06}, "below_the_conduction_band_eV": {"HSE06": 1.97, "screened hybrid": 2.18}}, {"transition": "(0/-1)", "from_the_vacuum_eV": {"HSE06": -4.78, "screened hybrid": -4.71, "r²SCAN+rVV10": -4.71, "rev-vdW-DF2": -4.57, "r²SCAN+rVV10 with spin–orbit coupling": -4.71}, "above_the_valence_band_eV": {"HSE06": 1.5, "screened hybrid": 1.79, "r²SCAN+rVV10": 1.3, "rev-vdW-DF2": 1.49, "r²SCAN+rVV10 with spin–orbit coupling": 1.3}, "below_the_conduction_band_eV": {"HSE06": 0.26, "screened hybrid": 0.44, "r²SCAN+rVV10": -0.01, "rev-vdW-DF2": -0.17, "r²SCAN+rVV10 with spin–orbit coupling": -0.01}}], "agreement_of_the_methods": "HSE06, r²SCAN+rVV10 and rev-vdW-DF2 agree on the sign of the formation energy from the elements, and span 0.92 eV, or 51% of the largest. HSE06, screened hybrid, r²SCAN+rVV10 and rev-vdW-DF2 agree on its charge at mid-gap. From the vacuum, the 2 functionals' (+1/0) levels span 0.04 eV, or 2% of HSE06's gap. From the vacuum, the 4 functionals' (0/-1) levels span 0.21 eV, or 12% of HSE06's gap.", "states": [{"charge": 1, "method": "HSE06", "net_spin_μB": 1, "structure": "One Cr lies on a site of Mo, with 6 S at 2.37 Å and 6 Mo at 3.23 Å.", "largest_moments_μB": ["Cr 2.20", "Mo -0.16", "Mo -0.16", "Mo -0.16", "Mo -0.16", "Mo -0.15", "Mo -0.15"], "Bader_charges_e": ["Cr +1.25"], "one_electron_levels_in_the_gap_eV": {"HSE06": ["1.27: up, empty, 66% on Mo, 26% on S, 8% on Cr", "1.37 (×2): up, empty, 47% on Mo, 33% on S, 20% on Cr", "0.25: down, empty, 58% on Mo, 37% on S, 6% on Cr"]}, "charge_correction_eV": 0.71, "nearest_atoms": ["Cr 0.00 0.00 0.00", "S -1.60 -0.92 1.49", "S 0.00 1.84 1.49", "S -1.60 -0.92 -1.49", "S 0.00 1.84 -1.49", "S 1.60 -0.92 1.49", "S 1.60 -0.92 -1.49", "Mo 3.23 -0.01 0.00", "Mo -1.63 -2.79 0.00", "Mo 1.63 -2.80 0.00", "Mo 1.61 2.81 0.00", "Mo -3.24 -0.01 0.00", "Mo -1.61 2.81 0.00"]}, {"charge": 0, "method": "HSE06", "net_spin_μB": 0, "structure": "One Cr lies on a site of Mo, with 6 S at 2.36 Å and 6 Mo at 3.23 Å.", "largest_moments_μB": ["Cr 2.13", "Mo -0.26", "Mo -0.26", "Mo -0.26", "Mo -0.26", "Mo -0.26", "Mo -0.26"], "Bader_charges_e": ["Cr +1.25"], "one_electron_levels_in_the_gap_eV": {"HSE06": ["1.46: up, empty, 68% on Mo, 25% on S, 7% on Cr", "1.60 (×2): up, empty, 47% on Mo, 33% on S, 20% on Cr"], "r²SCAN+rVV10 with spin–orbit coupling": ["0.99: empty", "1.21: empty", "1.24: empty"]}, "nearest_atoms": ["Cr 0.00 0.00 0.00", "S 0.00 1.83 1.49", "S 0.00 1.83 -1.49", "S -1.58 -0.91 1.49", "S -1.58 -0.91 -1.49", "S 1.58 -0.91 1.49", "S 1.58 -0.91 -1.49", "Mo 3.23 0.00 0.00", "Mo -1.62 -2.79 0.00", "Mo -1.61 2.80 0.00", "Mo 1.62 -2.80 0.00", "Mo 1.61 2.80 0.00", "Mo -3.23 0.00 0.00"], "next_states_found": [{"higher_by_eV": {"HSE06": 0.52}, "net_spin_μB": 2, "structure": "One Cr lies 0.15 Å sideways from a site of Mo, with 6 S at 2.33 (×2) and 2.39 (×4) Å and 6 Mo at 3.12 (×2), 3.22 (×2) and 3.42 (×2) Å."}]}, {"charge": -1, "method": "HSE06", "net_spin_μB": 1, "structure": "One Cr lies 0.13 Å sideways from a site of Mo, with 6 S at 2.34 (×2) and 2.37 (×4) Å and 6 Mo at 3.14 (×2), 3.21 (×2) and 3.38 (×2) Å.", "largest_moments_μB": ["Cr 2.18", "Mo -0.25", "Mo -0.25", "Mo -0.20", "Mo -0.20", "S -0.07", "S -0.07"], "Bader_charges_e": ["Cr +1.28"], "one_electron_levels_in_the_gap_eV": {"HSE06": ["0.74: up, filled, 57% on Mo, 32% on S, 11% on Cr", "1.62: up, empty, 64% on Mo, 26% on S, 11% on Cr", "0.01: down, filled, 64% on Mo, 33% on S", "0.34: down, filled, 60% on Mo, 33% on S, 6% on Cr"], "r²SCAN+rVV10 with spin–orbit coupling": ["0.26: filled", "0.86: filled", "1.23: empty"]}, "charge_correction_eV": 0.73, "nearest_atoms": ["Cr 0.00 0.00 0.00", "S 0.14 1.85 -1.47", "S 0.14 1.85 1.47", "S 1.67 -0.80 -1.47", "S 1.67 -0.80 1.47", "S -1.54 -0.89 1.52", "S -1.54 -0.89 -1.52", "Mo -1.54 -2.74 0.00", "Mo -3.14 0.04 0.00", "Mo -1.48 2.85 0.00", "Mo 1.73 -2.71 0.00", "Mo 3.38 0.12 0.00", "Mo 1.79 2.87 0.00"], "next_states_found": [{"higher_by_eV": {"HSE06": 0.62}, "net_spin_μB": 3, "structure": "One Cr lies 0.15 Å sideways from a site of Mo, with 6 S at 2.34 (×2), 2.38 (×2) and 2.41 (×2) Å and 6 Mo at 3.10, 3.14, 3.25, 3.35 (×2) and 3.41 Å."}]}], "run_times": ["r²SCAN+rVV10 single point in our DFT code (48 atoms): 21 s on 4 vCPUs (Intel Xeon).", "r²SCAN+rVV10 rough relaxations of the search, up to eight in turn, in our DFT code, 19 runs (48 atoms): 22 to 1,894 s each on 4 vCPUs (AMD EPYC 9755).", "relaxations with a learned potential, and not DFT (48 atoms): 2 s on one shared H100.", "r²SCAN+rVV10 single point in our DFT code, 5 runs (108 atoms): 36 to 196 s each on 16 vCPUs (AMD EPYC 9755, Intel Xeon).", "r²SCAN+rVV10 relaxation in our DFT code, 8 runs (108 atoms): 116 to 195 s each on 16 vCPUs (AMD EPYC 9755, Intel Xeon 6975P-C, Intel Xeon Platinum 8488C).", "HSE06 single point in our DFT code (108 atoms): 9 s on one H200.", "HSE06 relaxation in our DFT code, 10 runs (108 atoms): 11 to 50 s each on one H100.", "HSE06 search for a lower electronic state in our DFT code, 4 runs (108 atoms): 34 to 54 s each on one H100.", "screened hybrid single point in our DFT code (108 atoms): 485 s on 16 vCPUs (AMD EPYC).", "screened hybrid single point with a search for a lower electronic state in our DFT code, 4 runs (108 atoms): 64 to 76 s each on one H100.", "rev-vdW-DF2 single point in our DFT code (108 atoms): 69 s on 16 vCPUs (Intel Xeon).", "rev-vdW-DF2 relaxation with a search for a lower electronic state in our DFT code, 4 runs (108 atoms): 233 to 305 s each on 16 vCPUs (AMD EPYC 9755).", "r²SCAN+rVV10 search for a lower electronic state in our DFT code, 3 runs (108 atoms): 394 to 434 s each on 16 vCPUs (AMD EPYC 9755).", "r²SCAN+rVV10 spin–orbit single point in our DFT code (108 atoms): 188 s on 32 vCPUs (Intel Xeon).", "r²SCAN+rVV10 spin–orbit single point with a search for a lower electronic state in our DFT code, 3 runs (108 atoms): 28 to 35 s each on one H100."]}